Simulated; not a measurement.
{"formula": "ZrV4S8", "space_group": "P6_3/mmc", "property": "band gap", "method": {"name": "HSE06, without phonons or spin–orbit coupling", "program": "dft", "known_error": "In our tests on 44 magnetic insulators of 3d metals, HSE06 missed the measured gap, mostly an edge of absorption, by 0.7 eV on average, and was usually too wide."}, "notes": ["Whether the gap is direct is judged in the zone of the magnetic cell, which is twice as large as the crystal's primitive cell and folds its bands.", "HSE06 can open a false gap in a magnetic chalcogenide, pnictide or intermetallic compound of V, Cr, Fe, Co or Ni that is really a metal, or make a real gap far too wide: in one of our tests three times the measured one.", "The remaining notes are on the crystal's structure and ground state.", "A non-collinear magnetic order, of which none was calculated, may be lower.", "r²SCAN can choose the wrong magnetic order, or give one to a crystal that really has none."], "caution": "The crystal's structure or ground state is in some doubt; see the notes after the results.", "values": {"band_gap_eV": 1.07, "gap_type": "indirect, but nearly direct", "least_direct_gap_eV": 1.08}, "structure": {"cell": {"a": 6.509, "c": 12.609}, "sites": [["Zr", "2a", 0, 0, 0], ["V", "2b", 0, 0, 0.25], ["V", "6h", 0.4919, 0.9838, 0.25], ["S", "4f", "1/3", "2/3", 0.131], ["S", "12k", 0.1686, 0.3372, 0.6345]], "relaxed_in": "r²SCAN", "starting_structure": "a guess, made by putting other elements into a known structure and scaling its cell"}, "ground_state": {"method": "r²SCAN", "program": "dft", "energy_above_hull_meV_per_atom": 106, "band_gap_eV": 0.28, "magnetic_order": "antiferromagnetic"}, "notes_on_the_results": {"notes": ["The remaining notes are on the crystal's structure and ground state.", "In its magnetic order, a distortion shifts atoms by up to 0.01 Å, which is averaged out in the structure that is given.", "Calculated moments can open a gap as narrow as this crystal's in one that is really a metal, as r²SCAN's do in TaSe₂, though a real gap may also be wider."]}, "run_times": {"this_property": ["HSE06 single point with band energies (52 atoms, 8 k-points, bands at 6 k-points, spin-polarised): 5.3 min on 32 vCPUs (AMD EPYC)."]}}